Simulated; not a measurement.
{"formula": "Ti4GePN2", "space_group": "P-6m2", "property": "plasma frequency and Fermi velocity", "method": {"name": "r²SCAN", "program": "The DFT code and BoltzTraP2 26.3.1", "known_error": "In our tests on 28 metals, its plasma frequencies missed the measured ones by 13% in the median and were mostly too high, most of all in the magnets Fe and FeSn, at 1.7 and 2.6 times the measured."}, "notes": ["BoltzTraP2 interpolated the bands from 192 irreducible k-points. The sums over the Fermi surface are at 300 K, without spin–orbit coupling. The plasma frequency is Drude's, unscreened. All electrons are taken to have one mean free path λ, which isn't calculated. Correlations that make electrons heavier are left out."], "values": {"plasma_frequency_eV": 4.02, "rms_fermi_velocity_1e5_m_per_s": 4.69, "resistivity_times_mean_free_path_1e-16_ohm_m2": 15.3, "lowest_plasma_frequency_eV": 2.87, "highest_plasma_frequency_eV": 4.49, "resistivity_times_mean_free_path_along_best_axis_1e-16_ohm_m2": 12.2, "resistivity_times_mean_free_path_along_worst_axis_1e-16_ohm_m2": 30.8}, "structure": {"cell": {"a": 3.097, "c": 12.012}, "sites": [["Ti", "2g", 0, 0, 0.357], ["Ti", "2h", "1/3", "2/3", 0.1693], ["Ge", "1a", 0, 0, 0], ["P", "1d", "1/3", "2/3", 0.5], ["N", "2i", "2/3", "1/3", 0.2609]], "relaxed_in": "r²SCAN", "starting_structure": "a calculated one from the Open Quantum Materials Database"}, "ground_state": {"method": "r²SCAN", "program": "dft", "energy_above_hull_meV_per_atom": 49, "magnetic_order": "none"}, "notes_on_the_results": {"notes": ["The plasma frequency is 4.49 eV in the ab plane and 2.87 along c, with a root mean square of 4.02. On their own k-mesh, these sums have 0.35 states per eV and atom at the Fermi level.", "The resistivity times λ is 12.2 × 10⁻¹⁶ Ω m² in the ab plane and 30.8 along c, with a harmonic mean of 15.3."]}, "run_times": {"this_property": ["r²SCAN single point with band energies, 2 runs (8 atoms, 676 k-points): 13 s (bands at 81 k-points) and 19 s (bands at 192 k-points) on 4 vCPUs (AMD EPYC).", "r²SCAN single point with band energies (8 atoms, 676 k-points, bands at 320 k-points): 13 s on 16 vCPUs (AMD EPYC).", "BoltzTraP2, band interpolation and Boltzmann transport, 2 runs (8 atoms, 8 bands): 6 s (81 irreducible k-points) and 6 s (192 irreducible k-points) on 4 vCPUs (Intel Xeon).", "Together these used 6.4 vCPU-minutes."]}}